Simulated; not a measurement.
{"formula": "Ca2Ni4AlSi3", "space_group": "P-4m2", "property": "orbital make-up of the electronic states", "method": {"name": "r²SCAN, with Löwdin's projections of the states", "program": "our DFT code", "known_error": "In our tests on 61 crystals, our DFT code and VASP agreed within 0.05 eV on a centre and 1 point on a share nine times in ten, but another choice of orbitals often changes a share by 10 to 60% of itself, and typically moves a centre by 0.1 eV, or by 0.3 for an early metal's d and 0.7 for a metal's p."}, "notes": ["Our DFT code projects the states on free atoms' orbitals, made orthogonal by Löwdin's method, and our own script averages over energy, so counts and shares are approximate.", "A shell's centre is the mean energy of the middle 80% of its filled states, over all its element's atoms, and its marks are the means around their 10% and 90% points. Its count includes its share of the bonds, so a formally empty shell has one too.", "Energies are from the Fermi level, and states are counted down to −12 eV, or −17 for Al 3p and Si 3p. A shell may have gaps between its marks, so its centre is a mean and needn't be a level. Weight in a distant band can pull a mark far out, and the centre too.", "Densities of states are of both spins, and are converged to about 5%, except beside narrow peaks and in dips. Those at the Fermi level are averaged over about 0.1 eV, so beside a steep edge they take in its tail.", "The rest of the states lies in shells that aren't named, such as most elements' outer s, or in no orbital, as between the atoms. Most metals' empty p shells aren't projected on, so their neighbours' counts and shares take in part of that weight.", "The empty d shell of Ca is projected on for the shares, and not for the counts.", "The d shell of Ca is wide enough to take in part of the neighbours' states, so its weight at the Fermi level can be too high."], "values": {"filled_shells": {"Ni 3d": {"electrons_per_atom": 8.9, "centre_eV": -2.23, "lower_mark_eV": -3.6, "upper_mark_eV": -1.1}, "Al 3p": {"electrons_per_atom": 2.4, "centre_eV": -3.51, "lower_mark_eV": -8.7, "upper_mark_eV": -0.4}, "Si 3p": {"electrons_per_atom": 3.3, "centre_eV": -3.34, "lower_mark_eV": -5.6, "upper_mark_eV": -0.6}}, "states_at_the_fermi_level_per_eV_per_atom": 0.59, "mean_states_per_eV_per_atom_in_ranges_from_the_fermi_level": {"−1.5 to 0 eV": 0.6, "−0.3 to 0 eV": 0.69, "0 to 0.3 eV": 0.53, "0 to 1.5 eV": 0.39}, "shares_at_the_fermi_level_percent": {"Ni 3d": 40, "Si 3p": 25, "Ca 3d": 15, "Al 3p": 8, "the rest": 11}, "states_at_the_fermi_level_per_eV_per_atom_of_its_element": {"Ca 3d": 0.45, "Ni 3d": 0.6, "Al 3p": 0.48, "Si 3p": 0.49}}, "structure": {"cell": {"a": 3.976, "c": 9.658}, "sites": [["Ca", "2g", 0, 0.5, 0.2453], ["Ni", "1a", 0, 0, 0], ["Ni", "1b", 0.5, 0.5, 0], ["Ni", "2g", 0, 0.5, 0.6366], ["Al", "1c", 0.5, 0.5, 0.5], ["Si", "1d", 0, 0, 0.5], ["Si", "2g", 0, 0.5, 0.8786]], "relaxed_in": "r²SCAN", "starting_structure": "a calculated one from the Alexandria database"}, "ground_state": {"method": "r²SCAN", "program": "our DFT code", "energy_above_hull_meV_per_atom": 36, "magnetic_order": "none"}, "notes_on_the_results": {"notes": ["Within 1.5 eV of the Fermi level the density of states, per eV and atom and averaged over about 0.1 eV, is highest (0.80) at −0.35 eV. Within 1.5 eV of the Fermi level it is lowest (0.28) at +1.40 eV."]}, "run_times": {"this_property": ["Our DFT code, r²SCAN single point with density of states, 2 runs (10 atoms, 324 k-points, 2,023-point k-mesh for the density of states): 15 to 28 s each on 16 vCPUs.", "Of these, the runs added for the analysis of the shells (methods run: r²SCAN) used 7.5 vCPU-minutes.", "Of these, the runs added for the analysis of the Fermi level (methods run: r²SCAN) used 4.0 vCPU-minutes.", "A calculation may also rest on runs that weren't added for it."]}}